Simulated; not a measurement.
{"formula": "Y2FeAl4Ge2", "space_group": "I4/mmm", "property": "relaxed structure and formation energy", "method": {"name": "r²SCAN", "program": "dft", "known_error": "On magnetic metals in our tests, it missed measured formation enthalpies by 0.08 eV per atom and volumes by 2% on average."}, "notes": ["A learned potential took the relaxation's first steps, and DFT finished it. No distortion of lower symmetry was looked for, except any that an order of spins or orbitals brings, so the crystal may be unstable against one.", "The hull is built from a list of measured and predicted phases of these elements, in the same method. Most of those were relaxed by a learned potential and then loosely by DFT, which in a few left the potential's cell as it was.", "In our tests the cohesive energies of 22 transition metals missed by 0.4 eV per atom on average, and a compound carries its elements' errors in proportion.", "The states at the Fermi level are averaged over about 0.1 eV.", "Our list of phases has no other structure of this formula, so none was compared.", "r²SCAN puts the magnetic metals Cr, Fe and Co too low in energy beside many of their compounds, so one that has been made can seem unstable, most of all where that element is among its competing phases. In our tests, the formation energies of CoSb, Co₂P, Zr₂Co, HfCo₂, FeGe, FeSi and Cr₃Si lay about 0.1 to 0.2 eV per atom above measured ones, but those of Pt's alloys with Cr or Fe (CrPt₃, FePt, FePt₃ and Fe₃Pt) lay about as far below.", "r²SCAN can give a metal moments that are too large, or that the real one lacks, and can choose the wrong order."], "values": {"formation_energy_eV_per_atom": -0.588, "energy_above_hull_meV_per_atom": 0, "cohesive_energy_eV_per_atom": 4.48, "band_gap_eV": 0.0, "states_at_fermi_level_per_eV_per_atom": 0.36, "unenhanced_sommerfeld_coefficient_mJ_per_K2_per_mol_of_atoms": 0.86, "density_g_per_cm3": 4.84, "volume_Å3_per_atom": 18.55, "magnetic_order": "antiferromagnetic", "kind_of_order_is_decided_in_this_method": true, "net_moment_μB_per_formula_unit": 0.0, "dimensions_of_bonding": 3, "is_polar": false, "nearest_neighbours_Å": {"Fe–Al": 2.43, "Al–Ge": 2.82, "Y–Ge": 2.95}, "neighbours": {"Y": "5 Ge (4 at 2.95 and 1 at 2.99 Å) and 4 Al at 3.10 Å", "Fe": "8 Al at 2.43 Å [cube]", "Al": "2 Fe at 2.43 Å, 5 Al (1 at 2.57 and 4 at 2.92 Å), 2 Ge at 2.82 Å and 2 Y at 3.10 Å", "Ge": "4 Al at 2.82 Å and 5 Y (4 at 2.95 and 1 at 2.99 Å)"}, "shortest_distances_of_other_pairs_Å": {"Y–Fe": 3.59, "Y–Y": 3.91}, "lowest_mixture_of_other_formulas": [{"formula": "YAlGe", "space_group": "Cmcm", "share_of_atoms": 0.429, "formation_energy_eV_per_atom": -0.724, "structure_is_from": "the Materials Project"}, {"formula": "YFe4Al8", "space_group": "I4/mmm", "share_of_atoms": 0.258, "formation_energy_eV_per_atom": -0.379, "structure_is_from": "the Materials Project"}, {"formula": "Y3Al2Ge4", "space_group": "C2/m", "share_of_atoms": 0.179, "formation_energy_eV_per_atom": -0.73, "structure_is_from": "Alexandria"}, {"formula": "Fe4Al13", "space_group": "C2/m", "share_of_atoms": 0.135, "formation_energy_eV_per_atom": -0.221, "structure_is_from": "the Materials Project"}], "energy_above_that_mixture_meV_per_atom": -19}, "structure": {"cell": {"a": 4.13, "c": 19.572}, "sites": [["Y", "4e", 0, 0, 0.1835], ["Fe", "2a", 0, 0, 0], ["Al", "8g", 0, 0.5, 0.0656], ["Ge", "4e", 0, 0, 0.3364]], "relaxed_in": "r²SCAN", "before_relaxation": {"source": "a calculated one from the Materials Cloud three-dimensional crystals database, as copied in the data set Massive Atomic Diversity", "space_group": "I4/mmm", "cell": {"a": 4.086, "c": 19.519}, "sites": [["Y", "4e", 0, 0, 0.1837], ["Fe", "2a", 0, 0, 0], ["Al", "8g", 0, 0.5, 0.0656], ["Ge", "4e", 0, 0, 0.3352]]}}, "notes_on_the_results": {"notes": ["The formation energy is relative to hcp Y (ferromagnetic in r²SCAN, unlike the real metal; the moments lower it by about 40 meV per atom), ferromagnetic bcc Fe, fcc Al and diamond Ge.", "The relaxed crystal is itself among the listed phases, one built by analogy with a form of Tb₂NiAl₄Ge₂."]}, "run_times": {"relaxation_and_ground_state": ["r²SCAN single point, 10 runs (9 atoms): from 10 s (256 k-points, light settings) to 4.6 min (64 k-points, spin-polarised) on 4 vCPUs, summing to 14 min.", "r²SCAN single point, 4 runs (18 atoms, spin-polarised): from 7 s (128 k-points, light settings) to 60 s (280 k-points) on 16 vCPUs, summing to 1.9 min.", "r²SCAN relaxation, 2 runs (9 atoms, 243 k-points): 42 s (5 steps) and 80 s (6 steps) on 4 vCPUs (Intel Xeon).", "r²SCAN relaxation, 3 runs (spin-polarised): from 32 s (9 atoms, 243 k-points, 7 steps) to 3.2 min (18 atoms, 100 k-points, 6 steps) on 16 vCPUs, summing to 5.0 min.", "r²SCAN single point with band energies (18 atoms, 280 k-points, bands at 141 k-points, spin-polarised): 64 s on 16 vCPUs (AMD EPYC).", "Together these used 3.2 vCPU-hours."]}}